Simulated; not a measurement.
{"formula": "Na2PdCl4", "space_group": "P4/ncc", "property": "effective masses", "method": {"name": "r²SCAN without spin–orbit coupling or phonons, as the bare bands' conductivity masses, averaged over each edge's carriers at 300 K", "program": "Our DFT code and BoltzTraP2 26.3.1", "known_error": "We have no test on the edges of a gap that may lie between d levels, whose masses depend strongly on the functional."}, "notes": ["A carrier's mass is the harmonic mean over directions.", "The distance to the next band is the least at one k-point, among the states within 0.1 eV of the edge.", "Spin–orbit coupling splits a degenerate valence top, and can make the holes' density-of-states mass lighter.", "Values are capped at 50 mₑ. A heavier mass is only rough, and the interpolation's noise can make it far too light.", "The remaining notes are on the crystal's structure and ground state.", "In our tests on compounds of Rh, Ir, Pd, Pt or Au with oxygen or a halogen, the gap in r²SCAN was typically 30 to 50% narrower than HSE06's, which may itself be too wide."], "caution": "Some of these results are doubtful; see the notes after them.", "structure": {"origin_choice": 2, "cell": {"a": 9.597, "c": 7.437}, "sites": [["Na", "8f", 0.0571, 0.9429, 0.25], ["Pd", "4c", 0.25, 0.25, 0.0663], ["Cl", "16g", 0.0144, 0.1947, 0.0707]], "relaxed_in": "r²SCAN", "starting_structure": "a measured one from the Crystallography Open Database"}, "values": {"electron_mass_mₑ": 1.5, "electron_masses_by_direction_mₑ": {"in the ab plane": 1.1, "along c": 5.6}, "electron_density_of_states_mass_mₑ": 1.8, "effective_density_of_conduction_states_at_300_K_per_cm3": 5.9e+19, "conduction_bottom_at": "Γ", "distance_to_the_next_conduction_band_eV": 0.05, "hole_mass_mₑ": 2.4, "hole_masses_by_direction_mₑ": {"in the ab plane": "over 50", "along c": 0.82}, "hole_density_of_states_mass_mₑ": 11, "effective_density_of_valence_states_at_300_K_per_cm3": 8.7e+20, "valence_top_at": "M", "distance_to_the_next_valence_band_eV": 0.0}, "ground_state": {"method": "r²SCAN", "program": "our DFT code", "energy_above_hull_meV_per_atom": 0, "magnetic_order": "none"}, "notes_on_the_results": {"notes": ["The valence band comes within 0.02 eV of its top at Γ too.", "Holes, whose edge lies at M: 340 mₑ in the ab plane and 0.82 along c, with a harmonic mean of 2.45. Their band comes within 0.02 eV of that edge at Γ, where the gap counts as direct. Their density-of-states mass, with all bands and valleys, is 10.6 mₑ. Two bands meet at the edge.", "The gap of these bands, 1.46 eV, is well under HSE06's with spin–orbit coupling, 2.88, so their edges may be other states than the real ones, or have other shapes.", "The remaining notes are on the crystal's structure and ground state.", "Only estimates put some other structures of this formula higher, so one may still be lower. They rest on stored DFT results in ABINIT's r²SCAN, shifted by a fit to the scale of our DFT code's r²SCAN. Only the shift depends on structures that a learned potential relaxed."]}, "run_times": {"this_property": ["Our DFT code, r²SCAN single point with band energies, 5 runs (28 atoms, 3×3×3 k-mesh): from 13 s (bands at 15 k-points) to 73 s (bands at 320 k-points) on 16 vCPUs (AMD EPYC), summing to 3.6 min.", "Our DFT code, r²SCAN single point with band energies, 2 runs (28 atoms, 3×3×3 k-mesh): 15 s (bands at 3 k-points) and 17 s (bands at 1 k-point) on 4 vCPUs (AMD EPYC).", "BoltzTraP2, band interpolation and Boltzmann transport (28 atoms, 10 bands, 296 irreducible k-points): 5 s on 4 vCPUs (AMD EPYC).", "Together these used 61 vCPU-minutes."]}}